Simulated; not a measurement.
{"formula": "Na6ZnSi2", "space_group": "C2/m", "property": "refractive index and optical absorption", "method": {"name": "r²SCAN by independent particles, moved to HSE06's gap, without excitons, local fields, phonons or spin–orbit coupling", "program": "dft", "known_error": "In our tests on 54 crystals with direct gaps over 1.2 eV, it missed the refractive index measured below the gap by 3% on average, while Abbe numbers were about a quarter too high, and absorption near the edge was often only half the measured."}, "caution": "The crystal's structure or ground state is in some doubt; see the notes after the results.", "values": {"refractive_index_at_long_wavelengths": 3.79, "electronic_permittivity": 14.3, "refractive_index_at_589_nm": 2.96, "refractive_index_at_589_nm_by_polarisation": {"at 42° from c": 3.17, "at 32° from a": 2.99, "along b": 3.24}, "birefringence_at_long_wavelengths": 1.161, "birefringence_at_589_nm": 0.256, "abbe_number": null, "onset_of_direct_absorption_at_1_per_μm_eV": 0.91, "onset_above_band_gap_eV": 0.66, "onset_of_direct_absorption_at_10_per_μm_eV": 1.27, "direct_absorption_at_589_nm_per_μm": 59, "efficiency_of_an_ideal_solar_cell_0.5_μm_thick_by_direct_absorption_percent": 2.6}, "structure": {"cell": {"a": 9.617, "b": 5.186, "c": 8.901, "beta": 99.91}, "sites": [["Na", "4i", 0.1775, 0, 0.5823], ["Na", "4i", 0.2917, 0, 0.9234], ["Na", "4i", 0.4659, 0, 0.2701], ["Zn", "2a", 0, 0, 0], ["Si", "4i", 0.14, 0, 0.2422]], "relaxed_in": "r²SCAN", "starting_structure": "a calculated one from the Alexandria database"}, "ground_state": {"method": "r²SCAN", "program": "dft", "energy_above_hull_meV_per_atom": 15, "magnetic_order": "none"}, "notes_on_the_results": {"notes": ["Every transition is moved down by 0.03 eV, which makes the least direct gap 0.42 eV, as in HSE06. The band gap in HSE06 is 0.26 eV, and without phonons nothing is absorbed between the two.", "The transition across r²SCAN's least direct gap, at Γ, is forbidden or nearly so: its Kane energy 2|p|²/m is under 0.01 eV. The first transition at that point whose mean Kane energy is 1 eV or more lies 0.50 eV higher.", "Direct absorption that is under 1 per μm, but can still matter in a thick piece, begins at the least direct gap of 0.42 eV.", "Some polarisation reaches 1 per μm at 0.60 eV, and at 1.03 eV all of them do, a spread of 0.43 eV. The first polarisation lies along b and the last perpendicular to the ab plane, 90° apart.", "Up to 7 eV, the mean ε₂, smoothed by 0.1 eV, has a peak of 24 at 1.7 eV.", "Light of 589 nm lies above the direct gap, so the index there is the real part of a complex one, which we haven't tested and which can change fast with the wavelength. The mean index doesn't rise from 656 nm to 486, where it is 3.69 and 2.41, so it has no Abbe number.", "Sunlight (AM1.5G) offers 69.0 mA/cm² above the band gap of 0.26 eV, of which a film 500 nm thick on a mirror, with no reflection at its front, absorbs 56.9 by direct transitions. With only the radiative loss of a perfect absorber with that gap, a film's efficiency would be 2.6%.", "The onsets share the error of HSE06's gap. In our tests on 27 semiconductors to which it gave under 1 eV, HSE06 missed the measured gap by 0.2 eV on average.", "The remaining notes are on the crystal's structure and ground state.", "In r²SCAN, a gap as narrow as this crystal's is often half the real one, or less."]}, "run_times": {"this_property": ["HSE06 single point with band energies, 2 runs (9 atoms, 81 k-points): 21 s (bands at 5 k-points) and 32 s (bands at 9 k-points) on 16 vCPUs (Intel Xeon).", "r²SCAN single point with independent-particle optics (9 atoms, 160 k-points, 40-point k-mesh for the optics, 78 bands, k·p interpolation between the k-points): 73 s on 4 vCPUs (Intel Xeon).", "r²SCAN single point with independent-particle optics (9 atoms, 160 k-points, 1 k-point for the optics, 12 empty bands): 22 s on 4 vCPUs (Intel Xeon).", "Together these used 20 vCPU-minutes."]}}